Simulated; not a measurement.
{"formula": "Sc2Si2O7", "space_group": "Fd-3m", "property": "large polarons", "method": {"name": "r²SCAN, by Fröhlich's model and Feynman's solution of it, from the band masses, the Born charges and the vibrations at Γ", "program": "dft", "known_error": "In our tests on six simple semiconductors and halides, the electrons' coupling lay within 20% of the value that follows from measurements in five (listed by Devreese, arXiv:cond-mat/0004497) and was half of it in CuCl (whose measured phonon we took from memory), and holes, edges of d or f bands and compounds of Pb, Bi or Po weren't tested."}, "notes": ["Masses are in electron masses, at the polar phonons' energy from each band edge, and α is the Fröhlich coupling. The model leaves out short-range forces, which can trap a carrier whatever its α.", "Here k is in the reciprocal vectors of the cell that is given.", "The remaining notes are on the crystal's structure and ground state.", "The measured crystal that matches it was made under high pressure, and may be only metastable at normal pressure.", "A real form can lie above another if it is made at high pressure or temperature. DFT can also misrank two forms, as r²SCAN puts rutile above anatase, and hcp Co above bcc.", "The gap in r²SCAN is typically 20 to 30% too narrow, by our tests."], "caution": "Some of these results are doubtful; see the notes after them.", "values": {"electron_frohlich_coupling": null, "electron_polaron_binding_meV": null, "electron_polaron_mass_m_e": null, "hole_frohlich_coupling": null, "hole_polaron_binding_meV": null, "hole_polaron_mass_m_e": null, "mean_longitudinal_polar_phonon_meV": null}, "structure": {"origin_choice": 2, "cell": {"a": 9.286}, "sites": [["Sc", "16c", 0, 0, 0], ["Si", "16d", 0.5, 0.5, 0.5], ["O", "8a", 0.125, 0.125, 0.125], ["O", "48f", 0.4261, 0.125, 0.125]], "relaxed_in": "r²SCAN", "starting_structure": "a measured one from the Crystallography Open Database"}, "ground_state": {"method": "r²SCAN", "program": "dft", "energy_above_hull_meV_per_atom": 68, "magnetic_order": "none"}, "notes_on_the_results": {"notes": ["A vibration at Γ is imaginary, at 27i cm⁻¹, so the crystal would distort. That vibration's kinetic energy is 99% Sc.", "ε∞ is 4.11. What follows is for the undistorted crystal, and leaves out any vibration that stays imaginary with the long wave's own field. By the others, 1/ε∞ − 1/ε₀, as a mean over directions, is 0.199. The longitudinal polar modes that screen most lie between 30 and 109 meV. One mean stands for them only roughly. Of all this, only ε∞ counts as a value.", "Electrons, at a point near k = (0.76, 0, 0): the conductivity mass is 3.0, and α uses ⟨√m⟩² = 5.7. Summed over the polar modes, α is 6.33, and with a mean phonon of 81 meV the length √(ħ/2mω) is 2.9 Å. The polaron is bound by 581 meV, and its mass is 130. With the band's anisotropy, the coupling is taken to add to the polaron's mass as α = 8.41 would in a round band. By direction and band, the masses run from about 1.9 to 9.3 or more, so one mass stands for them only roughly. The polaron's binding and mass are unsure, since so strongly coupled a carrier may well trap itself and hop, which a large polaron's model doesn't describe. Another valley, 0.06 eV further from the gap, is left out. None of these numbers for the electrons counts as a value, since the crystal would distort.", "Holes, at a point near k = (0.67, 0.67, 0): the conductivity mass is 0.62, and α uses ⟨√m⟩² = 2.4. Summed over the polar modes, α is 4.08, and with a mean phonon of 81 meV the length √(ħ/2mω) is 4.5 Å. That is only a few atomic spacings, so the model's values are rough, and the carrier may well trap itself and hop. The polaron is bound by 351 meV, and its mass is 1.4. By direction and band, the masses run from about 1.0 to 15 or more, so one mass stands for them only roughly. None of these numbers for the holes counts as a value, since the crystal would distort, and since in some directions their band turns back short of the energy at which its mass is fitted, which can make the conductivity mass several times too light.", "The remaining notes are on the crystal's structure and ground state.", "The crystal lies 68 meV per atom above another structure of this formula, a measured one (COD 1528085) in space group C2/m."]}, "run_times": {"this_property": ["r²SCAN DFPT Γ-point phonons, permittivity and Born charges with their ground state (22 atoms, 4×4×4 k-mesh): 5.1 min on 4 vCPUs (AMD EPYC).", "r²SCAN single point with band energies, 2 runs (22 atoms, 4×4×4 k-mesh): 4 s (bands at 50 k-points) and 6 s (bands at 99 k-points) on 16 vCPUs (AMD EPYC).", "r²SCAN single point with band energies, 5 runs (22 atoms, 4×4×4 k-mesh): from 2 s (bands at 1 k-point) to 3 s (bands at 2 k-points) on 4 vCPUs (AMD EPYC), summing to 12 s.", "Together these used 24 vCPU-minutes."]}}